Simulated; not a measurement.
{"formula": "Na2CuP2O7", "space_group": "C2/c", "property": "lattice thermal conductivity", "of": {"temperature_K": 600}, "method": {"name": "the phonons' Boltzmann equation with three-phonon, four-phonon and isotope scattering but none by spins, and wave-like tunnelling between branches, on forces from r²SCAN", "program": "The DFT code, phono3py 4.13 and FourPhonon 1.3, with our own scripts for the force constants", "known_error": "In our tests near 300 K, some in PBEsol, crystals that were too anharmonic for this method or had imaginary modes came out at 0.3 to 4 times the measured value."}, "notes": ["The forces are those of the antiferromagnetic state that was calculated, at 0 K. Heat that the spins carry is left out, and so is their scattering of phonons. That scattering would lower the lattice's part, above all where the spins are disordered. In our test at 300 K, MnF₂, MnO and MnTe, and NiO and Fe₂O₃ with a U, came out at 0.7 to 1.4 times their measured conductivities, but Cr₂O₃ at 3.4 times.", "An element's sites are numbered in the order in which the structure lists them.", "Wavevectors q are in the reciprocal axes of the conventional cell.", "The remaining notes are on the crystal's structure and ground state.", "r²SCAN can choose the wrong magnetic order, or give one to a crystal that really has none."], "caution": "Some of these results are doubtful; see the notes after them.", "structure": {"cell": {"a": 14.594, "b": 5.749, "c": 7.984, "beta": 114.61}, "sites": [["Na", "8f", 0.2289, 0.1397, 0.2984], ["Cu", "4a", 0, 0, 0], ["P", "8f", 0.1052, 0.342, 0.8443], ["O", "4e", 0, 0.5179, 0.25], ["O", "8f", 0.1015, 0.2159, 0.0101], ["O", "8f", 0.1086, 0.1687, 0.6996], ["O", "8f", 0.1892, 0.4848, 0.3985]], "relaxed_in": "r²SCAN", "starting_structure": "a measured one from the Crystallography Open Database"}, "values": {"conductivity_W_per_m_K": null}, "ground_state": {"method": "r²SCAN", "program": "dft", "energy_above_hull_meV_per_atom": 0, "magnetic_order": "antiferromagnetic"}, "notes_on_the_results": {"notes": ["The conductivity isn't settled, since at 600 K the calculated widths of its phonons are on average 9.5% of their frequencies, and we trust this perturbation theory only up to 8%. Without four-phonon scattering, whose calculated rates are unsure once they are so high, the mean width would be 5.0%. The fitted force constants give no imaginary phonon.", "The solution itself came to 1.10 W/(m K), as a mean over directions. That and the figures below may be far off, and count as no values. In our tests, crystals that were too anharmonic mostly came out at 0.4 to 0.9 times their measured conductivities, but CuI at 4 times. The force constants were fitted to the forces in 70 randomly displaced supercells, with Born charges found by perturbation theory with PBEsol+U, on the crystal as relaxed in that, with a U of 7 eV on Cu.", "By direction, the solution came to 1.03 W/(m K) along a, 0.93 along b and 1.21 along c, and its principal values are 0.93, 1.00 and 1.38. The lowest lies along b.", "The heat capacity is 2.86 MJ/(m³ K). In displacements as large as classical thermal motion's, the cubic forces are 19% of the harmonic ones. The strongest bonds set that figure, which says little of a loosely held atom. Over all the modes, most of which carry little heat, the phonons' widths are on average 9.5% of their frequencies, and would be 5.0% without four-phonon scattering. Four-phonon collisions make 39% of the scattering of those that carry the heat.", "Half of the heat is carried by phonons below 53 cm⁻¹, and nine tenths below 461, in a spectrum that reaches 1231 and whose widest gap runs from 638 to 759. Half is carried by free paths of over 2.3 nm, in modes that hold 0.85% of the heat capacity. Half is carried by phonons that are faster than 2.4 km/s, and half by those that live longer than 1.0 ps. These medians follow whichever modes still carry the heat, so more scattering can raise them.", "By frequency, in steps of 200 cm⁻¹ from zero, the shares of the heat are 78, 11, 4, 1, 1 and 5%, with 1% above 1200. By branch, counted from the lowest at each wavevector, the first 6 carry 27, 18, 12, 4, 2 and 2%, and the other 66 together 35%.", "These are the 8 modes with the largest shares of the heat on this mesh of 270 wavevectors, each with its number of equivalent wavevectors, its frequency, speed and lifetime, and their joint share: branch 1 at q = (0, 0, 1/5), ×2, 24 cm⁻¹, 2.6 km/s, 15 ps, 4.3%; branch 1 at q = (1/3, 0, −1/5), ×2, 29 cm⁻¹, 3.6 km/s, 6.5 ps, 3.6%; branch 1 at q = (0, 1/9, 1/5), ×4, 28 cm⁻¹, 2.4 km/s, 8.9 ps, 3.5%; branch 3 at q = (1/3, 0, 0), ×2, 47 cm⁻¹, 5.2 km/s, 3.0 ps, 3.3%; branch 2 at q = (0, 1/9, 0), ×2, 22 cm⁻¹, 3.4 km/s, 8.2 ps, 2.8%; branch 3 at q = (1/3, 0, −1/5), ×2, 41 cm⁻¹, 4.3 km/s, 3.3 ps, 2.6%; branch 1 at q = (0, 1/9, 0), ×2, 18 cm⁻¹, 2.7 km/s, 11 ps, 2.4%; branch 1 at q = (1/3, 1/9, −1/5), ×4, 27 cm⁻¹, 2.4 km/s, 5.8 ps, 2.3%. The modes nearest Γ also stand for the longer waves that the mesh misses, so their shares, and those of the lowest frequencies, depend on the mesh. The four-phonon rates are sampled at random, so the lifetime and share of a mode that is scattered mostly that way can be far off.", "It would be 44% higher without four-phonon scattering, the same with one isotope of each element, and the same by relaxation times, which treat every collision as resisting the flow. Tunnelling between modes gives 57% of it, or 0.63 W/(m K), which is left out of the shares of the heat above. Our own correction for the longest sound waves, which phono3py's mesh samples poorly, gives 7% of the conductivity. In grains of 100 nm, whose walls scatter every phonon, it is 1.06 W/(m K), or 96% as much. That includes 0.63 W/(m K) of tunnelling, which was calculated again with the walls' scattering added to the modes' widths. Of the heat in those grains, tunnelling aside, half is carried below 59 cm⁻¹ and nine tenths below 546, and the lowest three branches carry 54%. With tunnelling, the conductivity within such a grain is 1.00 W/(m K) along a, 0.90 along b and 1.15 along c. Tunnelling isn't calculated again for the mean values without four-phonon scattering and with one isotope of each element, but is held at 0.63 W/(m K).", "By the fitted force constants, the lowest optical mode at Γ is 79 cm⁻¹, with 54% of its kinetic energy on Cu and 37% on O (13% on O3 and 11% on O2); and the lowest mode of the waves that double the cell, at q = (1/2, 1/2, 1/2), is 49 cm⁻¹, with 44% of its kinetic energy on O (16% on O4 and 14% on O2), 22% on P, 18% on Cu and 17% on Na. A mode can be low because its atoms are heavy, so these shares needn't show which atom is held most loosely.", "At 600 K its phonons are strongly damped. Heat then also shifts their frequencies, which is left out, and can change the value by a third or more.", "A separate calculation of its harmonic spectrum, by frozen waves, found no imaginary mode at its own wavevectors.", "The remaining notes are on the crystal's structure and ground state.", "Without a U, the gap in r²SCAN of a compound with moments on an open d shell can be several times too narrow."]}, "run_times": {"this_property": ["Drawing of randomly displaced supercells: 2 s on 4 vCPUs (AMD EPYC).", "r²SCAN single point, 74 runs (spin-polarised): from 13 s (72 atoms, 6 k-points) to 1.7 min (120 atoms, 12 k-points) on 16 vCPUs (AMD EPYC), summing to 52 min.", "PBEsol+U single point, 3 runs (24 atoms, spin-polarised): from 8 s (36 k-points) to 21 s (135 k-points) on 16 vCPUs (AMD EPYC), summing to 40 s.", "PBEsol+U single point, 2 runs (24 atoms, 24 k-points, spin-polarised, light settings): 13 to 14 s each on 4 vCPUs (AMD EPYC).", "PBEsol+U search for the lowest filling of the orbitals, 2 runs (24 atoms, 12 k-points, spin-polarised, light settings): 14 to 15 s each on 4 vCPUs (AMD EPYC).", "PBEsol+U relaxation (24 atoms, 36 k-points, spin-polarised, 7 steps): 21 s on 16 vCPUs (AMD EPYC).", "PBEsol+U single point with band energies, 2 runs (24 atoms, 135 k-points, spin-polarised): 29 s (bands at 153 k-points) and 34 s (bands at 92 k-points) on 16 vCPUs (AMD EPYC).", "PBEsol+U DFPT permittivity and Born charges with their ground state (24 atoms, 48 k-points, further k-points of its own for the field's response, spin-polarised): 65 s on 16 vCPUs (AMD EPYC).", "phono3py and FourPhonon, phonon Boltzmann transport with three-phonon scattering and randomly sampled four-phonon processes, after a fit of force constants to given forces (24 atoms, 270 three-phonon q-points): 8.2 min on 16 vCPUs (AMD EPYC).", "Together these used 17 vCPU-hours."]}}